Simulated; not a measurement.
{"formula": "AgZnInSe3", "space_group": "Cm", "property": "point defect", "of": {"defect": "Al on Zn's site"}, "method": {"name": "DD-RSH-CAM supercell at one k-point, with the atoms held where r²SCAN+rVV10 left them after a search in PBEsol, and corrected for its size", "program": "VASP 6.6.1, with our DFT code for the band gap and the permittivities, and pydefect 0.10.1 for the correction", "known_error": "Seventeen donors' levels were 0.19 eV from measured ones on average, but the six deeper than 0.1 eV were 0.4 off and the worst 1.7."}, "notes": ["Those differ slightly, which adds to the error of any difference between the runs, and can by itself fail a check.", "Charges from +1 to −1 were calculated, in a supercell of 48 atoms whose images lie 10.2 Å apart. There, at one mean-value k-point, away from Γ, VASP relaxed eleven defect structures with PBEsol, and then, with r²SCAN+rVV10, the best at each charge that the defect held. A relaxation stops, often at its first step in the second functional, once it is predicted to gain under 4 meV more in the first or 8 meV in the second, and that gain is counted. One that runs out of steps may have up to 50 meV left. The size correction (after Kumagai and Oba) uses a static permittivity of 9.7 to 10.5 by axis, from our DFT code's perturbation theory with r²SCAN. That functional gives this crystal a direct gap of only 0.42 eV, so the permittivity is a rough one, from a coarse k-mesh that avoids the points of high symmetry.", "Only the nearest neighbours are listed, so longer bonds may be left out.", "A shallow level's depth isn't the hybrid's own, since the model takes its mass and permittivity from the study in r²SCAN.", "The remaining notes are on the crystal's structure and ground state.", "r²SCAN+rVV10 puts Cu's and Ag's filled d levels too high, so such a compound's gap is typically 0.6 to 1.1 eV too narrow, and can close."], "structure": {"cell": {"a": 13.861, "b": 4.132, "c": 5.985, "beta": 115.6}, "sites": [["Ag", "2a", 0, 0, 0], ["Zn", "2a", 0.3405, 0, 0.3465], ["In", "2a", 0.6696, 0, 0.6629], ["Se", "2a", 0.1792, 0, 0.9424], ["Se", "2a", 0.496, 0, 0.2661], ["Se", "2a", 0.8344, 0, 0.5642]], "relaxed_in": "r²SCAN+rVV10", "starting_structure": "a calculated one, made by putting other elements into a structure from the Materials Project or the Crystallography Open Database and relaxing it with the learned potential PET-OMat"}, "values": {"host_band_gap_eV": 1.35, "stable_charges": [1, 0], "transition_levels": [{"charges": "+1/0", "above_valence_band_eV": 1.33, "below_conduction_band_eV": 0.01, "kind": "shallow donor"}]}, "ground_state": {"method": "r²SCAN+rVV10", "program": "our DFT code", "energy_above_hull_meV_per_atom": 18, "magnetic_order": "none"}, "notes_on_the_results": {"notes": ["VASP then ran DD-RSH-CAM on two of the defect's structures and on the perfect cell, with the atoms held. Those are the states that were stable in r²SCAN or might become so, and the hybrid hasn't tested any other charge. The valence-band top is the perfect cell's highest level, moved by r²SCAN's step from its k-point to the true top, and the gap of 1.3 eV is DD-RSH-CAM's by our DFT code. DD-RSH-CAM's share of exact exchange falls from 100% at short range to 13% at long range, which is the inverse of the crystal's electronic permittivity, and is half way between at 0.4 Å.", "As the Fermi level rises through the gap, the defect's charge goes from +1 to 0. (+1/0) is shallow: no deeper state of its electron was found, and a hydrogen-like model with a calculated band mass of 0.1 free-electron masses binds it by roughly 0.014 eV. No negative state was found to be stable in the gap.", "Counting from the valence-band top, the study from r²SCAN+rVV10's energies, in HSE06's gap of 1.0 eV, has (+1/0) shallow, about 0.014 eV from the conduction-band bottom by a hydrogen-like model.", "At a charge of +1, it has 4 Se at 2.37 to 2.43 Å, where Zn had 4 Se at 2.40 to 2.48 Å."]}, "run_times": {"this_property": ["Our DFT code, r²SCAN DFPT permittivity and Born charges with their ground state (6 atoms, 243 k-points, further k-points of its own for the field's response): 76 s on 16 vCPUs (AMD EPYC).", "Our DFT code, RPA@r²SCAN dielectric matrix at one q-point with its ground state (6 atoms, 6 k-points, 645 empty bands, 150 eV screening cutoff): 22 s on 16 vCPUs (AMD EPYC).", "Our DFT code, DD-RSH-CAM single point (6 atoms, 135 k-points): 1.9 min on 16 vCPUs (AMD EPYC).", "Our DFT code, DD-RSH-CAM's screened stand-in single point with band energies (6 atoms, 135 k-points, bands at 1 k-point): 2.4 min on 16 vCPUs (AMD EPYC).", "Our DFT code, r²SCAN single point, 2 runs (6 atoms): 14 s (64 k-points) and 22 s (243 k-points) on 4 vCPUs (AMD EPYC).", "Our DFT code, r²SCAN single point with band energies (6 atoms, 144 k-points, bands at 283 k-points): 15 s on 16 vCPUs (AMD EPYC).", "Our DFT code, r²SCAN single point with band energies, 2 runs (6 atoms): 9 s (135 k-points, bands at 4 k-points) and 14 s (144 k-points, bands at 10 k-points) on 4 vCPUs (AMD EPYC).", "Our DFT code, HSE06 single point with band energies (6 atoms, 135 k-points, bands at 1 k-point): 85 s on 16 vCPUs (AMD EPYC).", "Our DFT code, HSE06 single point (6 atoms, 135 k-points): 72 s on 16 vCPUs (AMD EPYC).", "Our DFT code, r²SCAN DFPT permittivity and Born charges with their ground state (6 atoms, 48 k-points): 2.8 min on 4 vCPUs (AMD EPYC).", "Our DFT code, r²SCAN DFPT Γ-point phonons with their ground state (6 atoms, 48 k-points): 4.2 min on 16 vCPUs (AMD EPYC).", "pydefect, finite-size charge corrections, 14 runs: 2 to 3 s each on 4 vCPUs, summing to 35 s.", "Its runs, timed or not, include those on the perfect crystal, and the semilocal search for the defect's structures."]}}